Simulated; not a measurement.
{"formula": "Sr2P2S6", "space_group": "P2_1/c", "property": "point defect", "of": {"defect": "F on S's site", "site": ["S", "4e", 0.0894, 0.2025, 0.9415]}, "method": {"name": "r²SCAN supercell at one k-point, searched from several starting structures in PBEsol, corrected for its size, and set against HSE06's band edges", "program": "VASP 6.6.1, with our DFT code for the band edges and the permittivity, and pydefect 0.10.1 for the correction", "known_error": "Twenty donors' levels were 0.15 eV from measured ones on average, but the seven deeper than 0.1 eV were 0.4 off and the worst 1.4; formation energies were 0.5 eV off for Schottky and Frenkel pairs, nearly all in halides, and a like calculation of neutral oxygen vacancies was 0.8 eV off."}, "notes": ["The remaining notes are on the crystal's structure and ground state.", "The gap in r²SCAN is typically 20 to 30% too narrow, by our tests."], "caution": "Some of these results are doubtful; see the notes after them.", "structure": {"cell": {"a": 6.717, "b": 7.632, "c": 11.436, "beta": 124.27}, "sites": [["Sr", "4e", 0.2092, 0.1132, 0.2493], ["P", "4e", 0.1285, 0.6071, 0.0655], ["S", "4e", 0.0894, 0.2025, 0.9415], ["S", "4e", 0.2794, 0.688, 0.9633], ["S", "4e", 0.3602, 0.5037, 0.2589]], "relaxed_in": "r²SCAN", "starting_structure": "a calculated one from the Materials Project"}, "values": {"host_band_gap_eV": 4.27, "stable_charges": [1, -1], "further_charges_may_be_stable": true, "transition_levels": [{"charges": "+1/-1", "above_valence_band_eV": 1.97, "below_conduction_band_eV": 2.3}], "formation_energy_with_fermi_level_at_valence_band_top_eV": {"+1": -0.47, "-1": 3.48}, "formation_energy_with_fermi_level_in_mid_gap_eV": 1.34, "growth_for_these_energies": {"favours_the_defect": "most", "chemical_potentials_from_elements_at_0_K_eV": {"F": -3.56, "S": -0.32}, "in_equilibrium_with": ["solid PS (structure by analogy)", "solid SrF₂ from the Materials Project"]}}, "ground_state": {"method": "r²SCAN", "program": "our DFT code", "energy_above_hull_meV_per_atom": 0, "magnetic_order": "none"}, "notes_on_the_results": {"notes": ["Charges from +1 to −1 were calculated, in a supercell of 60 atoms whose images lie 10.2 Å apart. There, at one mean-value k-point, away from Γ, VASP relaxed 13 defect structures with PBEsol, and then, with r²SCAN, the best at each charge that the defect held. A relaxation stops, often at its first step in the second functional, once it is predicted to gain under 4 meV more in the first or 8 meV in the second, and that gain is counted. One that runs out of steps may have up to 50 meV left. The size correction (after Kumagai and Oba) uses a static permittivity of 7.9 to 8.9 by axis. Of three sites it is on the one that is lowest at a charge of +1, by 0.00 and 0.06 eV in PBEsol. Its other charges were started only there, and on another site its levels may differ.", "Aligned by the mean electrostatic potential, HSE06's valence-band top lies 0.44 eV below r²SCAN's, and its conduction-band bottom 0.26 eV above r²SCAN's, whose gap is 3.57 eV with the supercell's settings. Unless it is said below, a deep level stays put while those edges move, so its depth changes by that edge's shift.", "The level (+1/−1) takes more than one electron at once, but there the charge 0 lies 0.03 eV higher with its hole self-trapped (and its self-interaction taken out), so near that a negative U isn't shown.", "At a charge of +1, it has 1 P at 1.66 Å, where S had 1 P at 2.03 Å, and lies 0.6 Å off the site. At a charge of −1, it has 2 Sr at 2.27 to 2.34 Å, where S had 1 P at 2.03 Å (of which 1 P is now 2.88 Å away), and lies 1.2 Å off the site.", "The following capture's numbers are only for information, and aren't settled, since one of its two states is never stable. At a charge of 0 the defect can capture an electron from the conduction-band bottom, which frees 2.33 eV. The atoms then move, by 5.4 amu^½ Å in mass-weighted distance, and give 0.93 eV to phonons, so the emission peaks at 1.40 eV. Of that relaxation, 0.18 eV is the correction for the cell's size, mostly for the ions' polarisation beyond it. The motion and its forces are only those within the cell. By the forces that set off that motion, the phonons' mean energy is 40 meV, and so the Huang–Rhys factor is 23. That makes the band 0.45 eV wide at half its height in the cold, and 0.56 eV at 300 K. The two states' parabolas cross 0.53 eV up, which is the classical barrier to capture without light. Any error in HSE06's gap passes into these energies. This capture is at the level (0/−1), 1.94 eV above the valence-band top and 2.33 eV below the conduction-band bottom. That isn't among the levels above, since the state at a charge of 0 misses being stable by 0.03 eV where it comes nearest. In that state the hole traps itself. 40% of its orbital is on one P, with 37% in all on three S, 8% on one F and 7% on another P nearby. The first P's 2 bonds to S, of 2.08 Å, shorten by 0.07 Å, and its bond to P, of 2.17 Å, lengthens by 0.03 Å. The P moves 0.24 Å relative to those neighbours.", "With the Fermi level at the valence-band top, the formation energy is 1.53 eV at a charge of 0. By these runs that charge is never stable.", "F₂ is taken as no richer than at 1000 K and 1 bar, and all else is at 0 K. With the Fermi level less than 0.47 eV above the valence-band top, or less than 0.79 eV below the conduction-band bottom, its energy is below zero, so it would form until it had pushed the Fermi level back.", "Only the nearest neighbours are listed, so longer bonds may be left out. HSE06 often makes so wide a gap too narrow, by a few tenths of an eV or, in the widest, by over 2 eV, so levels may lie further from one edge or both than is given, and one just inside the true gap may be missed. The edges' error also passes into the formation energies of charged states, and of those with a shallow or localised carrier."]}, "run_times": {"this_property": ["Our DFT code, r²SCAN single point (20 atoms, 24 k-points): 18 s on 4 vCPUs (Intel Xeon Platinum 8259CL).", "Our DFT code, HSE06 single point with band energies (20 atoms, 12 k-points, bands at 1 k-point): 78 s on 16 vCPUs (AMD EPYC).", "Our DFT code, r²SCAN single point with band energies (20 atoms, 36 k-points, bands at 4 k-points): 17 s on 4 vCPUs (AMD EPYC).", "Our DFT code, r²SCAN DFPT Γ-point phonons, permittivity and Born charges with their ground state (20 atoms, 24 k-points, further k-points of its own for the field's response): 48 s on 16 vCPUs (AMD EPYC).", "pydefect, finite-size charge corrections, 36 runs: 2 to 5 s each on 4 vCPUs (AMD EPYC), summing to 1.9 min.", "Its runs, timed or not, include those on the perfect crystal, and any on an element, but not those behind its hull of competing phases."]}}